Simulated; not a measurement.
{"formula": "Ba2La3Cr3Ti2O15", "space_group": "Cmmm", "property": "altermagnetism and spin splitting", "method": {"name": "r²SCAN+U (U = 1 eV on Cr and 1.4 eV on Ti)", "program": "dft", "known_error": "Its classing of a given order agreed with a second analysis for all 137 antiferromagnets in our tests, so it is as sure as the calculated order and structure."}, "notes": ["The remaining notes are on the crystal's structure and ground state.", "In our tests on oxides, the gap in r²SCAN with a U missed measured ones by 0.5 eV on average, and was about as often too wide as too narrow.", "r²SCAN+U can choose the wrong magnetic order, or give one to a crystal that really has none."], "values": {"is_altermagnet": false, "largest_spin_moment_within_a_sphere_μB": 2.33}, "structure": {"cell": {"a": 5.577, "b": 27.626, "c": 3.926}, "sites": [["Ba", "4i", 0, 0.1979, 0], ["La", "2a", 0, 0, 0], ["La", "4i", 0, 0.403, 0], ["Cr", "2c", 0.5, 0, 0.5], ["Cr", "4j", 0, 0.0983, 0.5], ["Ti", "4j", 0, 0.3018, 0.5], ["O", "2b", 0.5, 0, 0], ["O", "4f", 0.25, 0.25, 0.5], ["O", "4i", 0, 0.095, 0], ["O", "4i", 0, 0.3038, 0], ["O", "8q", 0.2366, 0.3532, 0.5], ["O", "8q", 0.2494, 0.4508, 0.5]], "relaxed_in": "r²SCAN+U (U = 1 eV on Cr and 1.4 eV on Ti)", "starting_structure": "a calculated one from the Materials Project"}, "ground_state": {"method": "r²SCAN+U", "program": "dft", "energy_above_hull_meV_per_atom": 22, "magnetic_order": "antiferromagnetic"}, "notes_on_the_results": {"notes": ["In the calculated order, spins are opposed in all of the Cr1–Cr2 pairs at 3.89 Å and in all of the Cr1–Cr1 pairs at 3.93 Å. An element's sites are numbered as they come in the structure. The real crystal's pattern can be another.", "It isn't an altermagnet, since a translation takes one spin's atoms to the other's, which makes the two spins' bands the same at every k-point. None of the orders that were searched is one."]}}